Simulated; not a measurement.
{"formula": "NaSrBiSe3", "space_group": "P2_1/m", "property": "band gap", "method": {"name": "HSE06, without phonons or spin–orbit coupling, but for the values that name the coupling", "program": "dft", "known_error": "In our tests on 56 compounds of Tl, Pb or Bi, HSE06 without spin–orbit coupling missed the measured gap by 0.5 eV on average, and was usually too wide."}, "notes": ["HSE06's band edges were sought on its k-mesh, at points where the ground state's bands lie at or near their edges, and where its own levels pointed to a narrower gap. So a place that symmetry doesn't fix is usually taken from those bands, and is only rough.", "The change that spin–orbit coupling makes to the gap is from HSE06 made self-consistent with it.", "In our tests on 16 gaps under 4 eV, HSE06 with the coupling was 0.2 eV narrower than measured on average, and it can be 1 eV narrower in an ionic crystal.", "Coordinates of k are in the reciprocal axes of the conventional cell."], "structure": {"cell": {"a": 7.483, "b": 4.271, "c": 10.503, "beta": 89.98}, "sites": [["Na", "2e", 0.2501, 0.25, 0.0028], ["Sr", "2e", 0.5842, 0.25, 0.3274], ["Bi", "2e", 0.905, 0.25, 0.6841], ["Se", "2e", 0.2424, 0.25, 0.4951], ["Se", "2e", 0.5979, 0.25, 0.8341], ["Se", "2e", 0.93, 0.25, 0.1703]], "relaxed_in": "r²SCAN+rVV10", "starting_structure": "a calculated one from the Alexandria database"}, "values": {"band_gap_eV": 2.21, "gap_type": "indirect", "valence_top_at": "near k = (0.5, 0.14, 0)", "conduction_bottom_at": "zone-boundary point k = (0, 0, 0.5)", "least_direct_gap_eV": 2.35, "least_direct_gap_at": "zone-boundary point k = (0, 0, 0.5)", "band_gap_with_spin_orbit_eV": 1.63, "least_direct_gap_with_spin_orbit_eV": 1.76}, "ground_state": {"method": "r²SCAN+rVV10", "program": "dft", "energy_above_hull_meV_per_atom": 27, "band_gap_eV": 1.93, "band_gap_with_spin_orbit_eV": 1.38, "magnetic_order": "none"}, "run_times": {"this_property": ["HSE06 single point with band energies, 2 runs (12 atoms): 30 s (18 k-points, bands at 3 k-points) and 49 s (30 k-points, bands at 6 k-points) on 16 vCPUs (Intel Xeon).", "HSE06+SOC single point with band energies (12 atoms, 18 k-points, bands at 3 k-points): 2.0 min on 32 vCPUs (Intel Xeon).", "Together these used 86 vCPU-minutes."]}}